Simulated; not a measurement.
{"material": "amorphous SiO₂/largely crystalline HfO₂ with an oxide layer of 75% Sr and 25% In", "family": "dipole layers between amorphous silica and largely crystalline hafnia", "design": {"dopant": "Sr", "codopant": "In", "share": 25}, "added_cations_1e14_per_cm2": {"In": 1.81, "Sr": 5.44}, "method": "Learned potentials made this structure. NEP89 quenched the two films, and PET-MAD relaxed them, and then, with every mass set to 25 u, melted the middle of the stack at 5000 K, held it at 3200 K for 4.5 ps, cooled it to 1400 K in 9 ps and then to 100 K, and relaxed it. r²SCAN at 500 eV (PAW, Γ point, dipole correction) then relaxed it for up to 12 steps, towards 0.12 eV/Å. Atoms tagged 0 stayed where the potentials put them, and those tagged 2 moved as one body. The undoped stacks' and crystalline oxides' values were calculated beforehand in the DFT code, with the same PAW files. A threshold shift is the vacuum step of a blank, which is the same stack with a layer of HfO₂, less this stack's.", "check_against_measurements": "This method missed its check: for six elements, differences between mean shifts were 0.32 V off, where 0.25 was allowed and predicting no change gives 0.44. That supports a large change's direction, and not its size. The other quantities are unchecked. No measured shift was compared for In. Measured with Sr alone, in other stacks: the most negative of five caps of unknown dose (Kirsch et al., Applied Physics Letters, 2008), whose shifts were 0.25 to 0.6 V in size (Sivasubramani et al., VLSI Symposium 2007).", "limits": "There is no silicon channel, gate metal or fixed charge, and the layer was put at the interface by hand. The potentials have no explicit long-range electrostatics. PET-MAD's energies favour large dipoles more than r²SCAN's do, so it probably exaggerates differences between layers. The slab's free faces can set its gap. The melt's height is fixed by an assumed volume for each oxide, which the added thickness mostly repeats.", "note": "This is one small glass. Its step scatters from glass to glass by 0.6 to 1.2 V, depending on the layer, so only the mean of many is a prediction. A state's shares are as the DFT code divides it among the atoms, and another division would give other shares.", "zero_of_the_shifts": "The blank only adds HfO₂ to HfO₂, which should shift nothing, yet its vacuum step lies 0.26 ± 0.05 V from that of the stack with no layer, for an unknown cause. So the zero of these shifts is unsure by about that much, and those from the blank were mostly more negative than the measured ones.", "threshold_shift_of_all_cells_V": {"mean": -1.067, "standard_error": 0.08, "cells": 127, "mean_from_the_stack_with_no_layer": -0.805}, "r2SCAN": {"vacuum_step_hafnia_less_silica_eV": -1.362, "slab_gap_eV": 3.558, "highest_filled_state_shares": {"O": 0.94, "Si": 0.04, "Hf": 0.0, "Sr": 0.02, "In": 0.0}, "lowest_empty_state_shares": {"O": 0.46, "Si": 0.01, "Hf": 0.42, "Sr": 0.02, "In": 0.09}, "threshold_shift_V": -0.415, "largest_force_left_eV_per_angstrom": 0.055, "dopants": {"In": {"effective_coordination_number": 4.33, "oxygen_bond_angstrom": 2.089, "share_of_its_oxygens_on_Si": 0.22, "share_of_its_oxygens_on_Hf": 0.67}, "Sr": {"effective_coordination_number": 4.92, "oxygen_bond_angstrom": 2.54, "share_of_its_oxygens_on_Si": 0.75, "share_of_its_oxygens_on_Hf": 0.29}}, "Si_O_Si_bridges": 42, "oxygens_on_one_Si": 12, "O_O_bonds": 0}, "structure_from_the_learned_potentials": {"cell_angstrom": [10.5, 10.5, 30.0], "elements": "O O Si O Si Si Si O O O O Si O O O O O O O Si O Si O Si O Si Si O O Si O Si O O O O O Si O O Si O Si Si O O Si O O O O Si Si O O O Si O Si O O O O O O O O Si O Si Si O O O O O Hf O O Hf Hf Hf O O Hf O O O O O Hf O O Hf Hf Hf Hf O O O O O Hf O Hf O O O Hf O O O O O O O Hf Hf Hf Hf Hf O Hf Hf O O O O O O Hf O O Hf O O O Hf O O Hf O O O Sr O O O Sr In O In O Sr O O Sr Sr O Sr O", "tags": "10101110010010010110101010010010010000111011101000000100111001110110001011212111111121122221121212111121122121122222111111212111111121111221111111111111111111111", "positions_angstrom": [[3.594, 1.378, 10.287], [4.858, 1.587, 7.916], [4.858, 6.618, 9.805], [4.294, 5.002, 6.994], [0.1, 6.096, 11.414], [3.688, 2.959, 13.602], [5.447, 8.773, 12.126], [9.667, 4.363, 6.399], [8.791, 8.791, 8.542], [2.595, 2.887, 14.765], [9.619, 6.216, 8.062], [8.195, 3.984, 7.02], [4.111, 5.354, 10.448], [8.882, 0.385, 5.448], [7.023, 5.058, 6.663], [1.068, 0.252, 11.104], [2.601, 3.229, 6.183], [6.127, 1.718, 11.305], [9.62, 1.467, 12.598], [2.325, 1.642, 6.284], [4.542, 9.938, 11.45], [7.65, 1.052, 6.293], [8.074, 10.367, 14.04], [9.894, 7.629, 8.798], [7.003, 9.095, 12.047], [5.708, 5.776, 7.251], [1.197, 8.036, 6.523], [2.377, 8.524, 13.928], [0.794, 8.129, 8.12], [0.125, 5.529, 6.968], [9.758, 8.713, 16.364], [8.999, 10.402, 8.548], [2.305, 1.253, 7.887], [5.237, 7.55, 11.064], [0.942, 1.291, 5.541], [7.701, 0.554, 7.845], [5.988, 5.991, 8.839], [3.509, 1.893, 8.794], [10.399, 0.793, 15.152], [8.324, 7.737, 13.92], [2.942, 5.22, 11.536], [0.524, 9.231, 5.67], [8.278, 9.049, 13.044], [4.697, 1.113, 11.469], [3.143, 6.498, 12.546], [8.339, 3.732, 8.616], [3.732, 8.901, 14.807], [3.242, 3.494, 8.803], [4.696, 9.592, 7.36], [5.389, 7.23, 6.59], [7.774, 2.646, 6.24], [4.857, 0.524, 6.658], [4.173, 8.086, 7.267], [9.649, 4.916, 11.833], [3.883, 7.493, 8.761], [3.593, 0.827, 5.675], [10.049, 0.294, 11.448], [4.974, 8.718, 13.696], [1.964, 6.972, 13.605], [1.544, 5.079, 7.628], [6.196, 0.616, 5.76], [8.286, 2.337, 14.781], [2.95, 3.839, 12.358], [10.159, 7.296, 10.355], [0.556, 6.672, 5.902], [9.138, 0.534, 10.07], [1.518, 5.483, 10.802], [10.387, 0.167, 6.028], [2.803, 8.039, 6.406], [2.924, 4.26, 7.398], [9.143, 1.103, 14.187], [10.269, 0.291, 7.638], [5.013, 2.745, 21.158], [8.408, 0.979, 21.676], [6.027, 4.481, 22.729], [7.492, 9.577, 20.09], [1.752, 6.228, 23.706], [4.968, 6.244, 21.276], [1.454, 1.679, 17.815], [1.531, 6.094, 19.94], [6.674, 5.956, 18.117], [3.207, 0.837, 17.319], [8.87, 1.068, 17.456], [2.962, 4.411, 19.951], [9.438, 0.979, 23.483], [1.023, 0.922, 20.606], [2.568, 9.752, 21.833], [6.026, 0.981, 22.736], [8.224, 2.729, 23.83], [3.082, 7.979, 23.667], [6.915, 6.233, 22.11], [7.321, 2.869, 20.078], [4.612, 2.195, 17.094], [1.753, 9.725, 23.709], [4.019, 7.99, 21.818], [6.916, 2.73, 22.111], [1.526, 2.606, 19.787], [8.222, 6.223, 23.826], [2.572, 2.68, 21.845], [7.825, 7.888, 18.109], [1.77, 9.51, 17.914], [8.413, 7.957, 21.758], [9.439, 4.479, 23.471], [2.932, 8.033, 19.983], [5.318, 2.614, 19.016], [3.078, 0.977, 23.657], [0.001, 2.721, 22.767], [3.631, 10.38, 15.473], [6.916, 9.731, 22.114], [8.44, 4.442, 21.755], [2.503, 6.233, 21.837], [8.221, 9.725, 23.836], [0.0, 6.226, 22.77], [10.5, 9.725, 22.779], [6.025, 7.981, 22.737], [0.713, 4.474, 24.543], [3.928, 4.516, 21.762], [3.979, 0.986, 21.818], [6.257, 9.403, 18.343], [9.069, 4.436, 19.796], [10.449, 10.378, 17.024], [8.141, 4.451, 17.97], [9.438, 7.979, 23.479], [8.992, 7.921, 19.781], [3.08, 4.481, 23.655], [0.542, 4.383, 20.417], [6.567, 9.676, 16.437], [7.588, 6.172, 20.104], [5.336, 4.482, 18.323], [10.017, 6.207, 19.053], [3.423, 7.978, 17.959], [4.988, 9.75, 21.217], [0.712, 0.979, 24.552], [8.45, 1.06, 19.527], [0.44, 7.912, 20.556], [2.181, 6.363, 18.03], [6.515, 0.967, 18.731], [1.752, 2.726, 23.704], [0.711, 7.973, 24.551], [9.888, 9.839, 19.126], [1.361, 9.579, 20.026], [9.828, 2.576, 19.339], [3.527, 1.55, 19.5], [4.295, 9.859, 18.158], [3.924, 4.676, 16.086], [5.282, 7.511, 18.521], [9.566, 9.401, 12.143], [5.04, 3.545, 14.214], [8.017, 3.152, 10.765], [7.731, 8.072, 15.854], [3.818, 7.781, 15.97], [9.031, 3.012, 16.701], [1.801, 5.938, 14.785], [0.179, 6.407, 16.589], [4.024, 1.491, 12.918], [10.414, 4.203, 16.016], [2.252, 8.884, 10.793], [0.551, 3.723, 13.855], [0.634, 7.051, 12.658], [5.933, 1.238, 14.982], [6.702, 6.299, 16.222]]}, "structure_after_r2SCAN": {"cell_angstrom": [10.5, 10.5, 30.0], "elements": "O O Si O Si Si Si O O O O Si O O O O O O O Si O Si O Si O Si Si O O Si O Si O O O O O Si O O Si O Si Si O O Si O O O O Si Si O O O Si O Si O O O O O O O O Si O Si Si O O O O O Hf O O Hf Hf Hf O O Hf O O O O O Hf O O Hf Hf Hf Hf O O O O O Hf O Hf O O O Hf O O O O O O O Hf Hf Hf Hf Hf O Hf Hf O O O O O O Hf O O Hf O O O Hf O O Hf O O O Sr O O O Sr In O In O Sr O O Sr Sr O Sr O", "tags": "10101110010010010110101010010010010000111011101000000100111001110110001011212111111121122221121212111121122121122222111111212111111121111221111111111111111111111", "positions_angstrom": [[3.584, 1.374, 10.276], [4.858, 1.587, 7.916], [4.831, 6.581, 9.787], [4.294, 5.002, 6.994], [0.051, 6.03, 11.341], [3.57, 2.869, 13.491], [5.444, 8.738, 12.039], [9.667, 4.363, 6.399], [8.791, 8.791, 8.542], [2.443, 2.792, 14.617], [9.619, 6.216, 8.062], [8.195, 3.984, 7.02], [4.064, 5.308, 10.37], [8.882, 0.385, 5.448], [7.023, 5.058, 6.663], [1.073, 0.212, 11.033], [2.601, 3.229, 6.183], [6.118, 1.636, 11.326], [9.603, 1.453, 12.512], [2.325, 1.642, 6.284], [4.522, 9.875, 11.345], [7.65, 1.052, 6.293], [8.0, 10.333, 13.898], [9.894, 7.629, 8.798], [6.993, 9.069, 11.887], [5.708, 5.776, 7.251], [1.197, 8.036, 6.523], [2.355, 8.464, 13.717], [0.794, 8.129, 8.12], [0.125, 5.529, 6.968], [9.593, 8.655, 16.18], [8.999, 10.402, 8.548], [2.305, 1.253, 7.887], [5.205, 7.456, 11.076], [0.942, 1.291, 5.541], [7.701, 0.554, 7.845], [5.988, 5.991, 8.839], [3.509, 1.893, 8.794], [10.306, 0.736, 15.027], [8.26, 7.684, 13.755], [2.88, 5.124, 11.434], [0.524, 9.231, 5.67], [8.246, 9.017, 12.911], [4.678, 1.042, 11.432], [3.094, 6.361, 12.484], [8.339, 3.732, 8.616], [3.671, 8.862, 14.653], [3.242, 3.494, 8.803], [4.696, 9.592, 7.36], [5.389, 7.23, 6.59], [7.774, 2.646, 6.24], [4.857, 0.524, 6.658], [4.173, 8.086, 7.267], [9.587, 4.854, 11.735], [3.883, 7.493, 8.761], [3.593, 0.827, 5.675], [10.061, 0.279, 11.392], [4.969, 8.71, 13.606], [1.929, 6.888, 13.516], [1.544, 5.079, 7.628], [6.196, 0.616, 5.76], [8.216, 2.316, 14.632], [2.871, 3.719, 12.209], [10.14, 7.286, 10.346], [0.556, 6.672, 5.902], [9.128, 0.545, 10.047], [1.462, 5.428, 10.708], [10.387, 0.167, 6.028], [2.803, 8.039, 6.406], [2.924, 4.26, 7.398], [9.062, 1.068, 14.064], [10.269, 0.291, 7.638], [4.819, 2.676, 20.944], [8.206, 0.919, 21.454], [5.83, 4.415, 22.504], [7.305, 9.511, 19.874], [1.555, 6.161, 23.481], [4.777, 6.176, 21.055], [1.247, 1.595, 17.618], [1.345, 6.022, 19.721], [6.506, 5.895, 17.884], [3.028, 0.774, 17.142], [8.666, 0.976, 17.254], [2.774, 4.337, 19.721], [9.24, 0.912, 23.259], [0.822, 0.856, 20.405], [2.378, 9.683, 21.618], [5.828, 0.914, 22.512], [8.026, 2.662, 23.606], [2.885, 7.913, 23.443], [6.718, 6.167, 21.886], [7.133, 2.815, 19.857], [4.432, 2.127, 16.913], [1.555, 9.658, 23.485], [3.829, 7.918, 21.605], [6.719, 2.664, 21.887], [1.324, 2.533, 19.582], [8.024, 6.157, 23.602], [2.379, 2.616, 21.625], [7.648, 7.826, 17.901], [1.594, 9.436, 17.729], [8.208, 7.893, 21.54], [9.242, 4.413, 23.246], [2.74, 7.956, 19.78], [5.134, 2.562, 18.81], [2.881, 0.91, 23.432], [-0.196, 2.655, 22.543], [3.497, 10.326, 15.318], [6.718, 9.664, 21.89], [8.239, 4.377, 21.537], [2.314, 6.159, 21.619], [8.024, 9.658, 23.612], [-0.197, 6.16, 22.546], [10.302, 9.658, 22.554], [5.828, 7.914, 22.513], [0.515, 4.408, 24.319], [3.732, 4.449, 21.545], [3.785, 0.92, 21.602], [6.065, 9.336, 18.136], [8.882, 4.387, 19.585], [10.282, 10.302, 16.869], [7.981, 4.399, 17.744], [9.24, 7.913, 23.255], [8.809, 7.861, 19.575], [2.883, 4.414, 23.431], [0.346, 4.315, 20.222], [6.378, 9.617, 16.238], [7.409, 6.105, 19.883], [5.178, 4.419, 18.109], [9.845, 6.148, 18.846], [3.246, 7.911, 17.764], [4.794, 9.682, 20.994], [0.515, 0.913, 24.328], [8.251, 0.998, 19.312], [0.245, 7.843, 20.366], [2.004, 6.301, 17.821], [6.317, 0.902, 18.532], [1.554, 2.66, 23.479], [0.514, 7.907, 24.326], [9.704, 9.781, 18.948], [1.173, 9.507, 19.837], [9.635, 2.522, 19.097], [3.327, 1.488, 19.287], [4.11, 9.788, 17.977], [3.69, 4.624, 15.952], [5.102, 7.435, 18.318], [9.573, 9.382, 12.074], [4.888, 3.5, 14.121], [7.991, 3.08, 10.74], [7.568, 8.03, 15.653], [3.707, 7.725, 15.795], [8.97, 2.935, 16.578], [1.744, 5.891, 14.722], [-0.001, 6.357, 16.391], [3.967, 1.392, 12.867], [10.352, 4.128, 15.898], [2.204, 8.795, 10.823], [0.426, 3.66, 13.722], [0.581, 6.943, 12.608], [5.85, 1.243, 14.877], [6.543, 6.254, 15.999]]}, "run_times": ["melt and quench of 2 cells with the learned potential PET-MAD, 64 runs (161 atoms): 3,834 to 8,552 s each on 4 vCPUs (AMD EPYC).", "r²SCAN relaxation, 128 runs (161 atoms): 103 to 1,333 s each on 16 vCPUs (AMD EPYC, Intel Xeon).", "HSE06 single point, 4 runs (161 atoms): 414 to 574 s each on 16 vCPUs (AMD EPYC)."]}